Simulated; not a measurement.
{"formula": "MgFeRh2C", "space_group": "P4/mmm", "property": "magnetic moments under pressure", "method": {"name": "r²SCAN, from cells of slightly less and more volume with the shape and atoms relaxed, at 0 K", "program": "dft", "known_error": "In our tests of r²SCAN on three strongly magnetic metals, the net moment's fall with pressure was within 12% of the measured one in two of them, but three times too small in YFe₂, and in 29 crystals whose d ln m/d ln V was 1 or more, another meta-GGA found no magnetic order in half, and typically differed by a factor of two in the rest."}, "notes": ["The remaining notes are on the crystal's structure and ground state.", "r²SCAN puts the magnetic metals Cr, Fe and Co too low in energy beside many of their compounds, so one that has been made can seem unstable, most of all where that element is among its competing phases.", "r²SCAN can give a metal moments that are too large, or that the real one lacks, and can choose the wrong order."], "structure": {"cell": {"a": 4.067, "c": 3.847}, "sites": [["Mg", "1a", 0, 0, 0], ["Fe", "1c", 0.5, 0.5, 0], ["Rh", "2e", 0, 0.5, 0.5], ["C", "1d", 0.5, 0.5, 0.5]], "relaxed_in": "r²SCAN", "starting_structure": "a calculated one from the Alexandria database"}, "values": {"log_moment_slope_with_log_volume": 0.79, "hydrostatic_bulk_modulus_GPa": 188}, "ground_state": {"method": "r²SCAN", "program": "dft", "energy_above_hull_meV_per_atom": 147, "magnetic_order": "antiferromagnetic"}, "notes_on_the_results": {"notes": ["With 2% less and more volume (steps of 0.02 in ln V), and the shape and atoms relaxed, in the same magnetic order, the pressure changes by +3.92 and −3.59 GPa, which is a bulk modulus of 188 GPa. Each 1% of volume changes a by 0.29% and c by 0.42%.", "The integral of the spin density's size, which is 0.61 μB per atom, changes by −1.65% when squeezed and by +1.53% when stretched, so d ln m/d ln V is 0.79."]}, "run_times": {"this_property": ["r²SCAN relaxation in a fixed cell, 5 runs (10 atoms, 648 k-points, spin-polarised, 1 step): 9 to 25 s each on 16 vCPUs, summing to 89 s."]}}